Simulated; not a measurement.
{"formula": "Te2O3F2", "space_group": "P-1", "property": "orbital make-up of the electronic states", "method": {"name": "r²SCAN+rVV10, with Löwdin's projections of the states", "program": "our DFT code", "known_error": "In our tests on 61 crystals, our DFT code and VASP agreed within 0.05 eV on a centre and 1 point on a share nine times in ten, but another choice of orbitals often changes a share by 10 to 60% of itself, and typically moves a centre by 0.1 eV, or by 0.3 for an early metal's d and 0.7 for a metal's p."}, "notes": ["Our DFT code projects the states on free atoms' orbitals, made orthogonal by Löwdin's method, and our own script averages over energy, so counts and shares are approximate.", "A shell's centre is the mean energy of the middle 80% of its filled states, over all its element's atoms, and its marks are the means around their 10% and 90% points. Its count includes its share of the bonds, so a formally empty shell has one too.", "What a shell has below the lowest energy that is counted, as in the 2s bands of N, O and F, is left out, so its count can be short.", "Energies are from the valence-band top, and states are counted down to −12 eV, or −17 for Te 5s. A shell may have gaps between its marks, so its centre is a mean and needn't be a level. Weight in a distant band can pull a mark far out, and the centre too.", "The shares of the highest filled and the lowest empty state are means over any states that are degenerate with them. Those within 0.3 eV can differ, since a flatter band nearby can outweigh that state.", "The rest of the states lies in shells that aren't named, such as most elements' outer s, or in no orbital, as between the atoms.", "These states are calculated without spin–orbit coupling, which would split Te 5p.", "The remaining notes are on the crystal's structure and ground state.", "The gap in r²SCAN+rVV10 is typically 20 to 30% too narrow, by our tests."], "structure": {"cell": {"a": 5.072, "b": 6.225, "c": 6.821, "alpha": 98.32, "beta": 110.6, "gamma": 92.58}, "sites": [["Te", "2i", 0.1189, 0.4026, 0.2151], ["Te", "2i", 0.3639, 0.028, 0.7552], ["O", "2i", 0.0103, 0.8726, 0.7044], ["O", "2i", 0.14, 0.6838, 0.0665], ["O", "2i", 0.3874, 0.1504, 0.07], ["F", "2i", 0.1763, 0.4606, 0.708], ["F", "2i", 0.3897, 0.802, 0.5223]], "relaxed_in": "r²SCAN+rVV10", "starting_structure": "a calculated one from the Materials Project"}, "values": {"filled_shells": {"Te 5s": {"electrons_per_atom": 1.5, "centre_eV": -8.04, "lower_mark_eV": -11.3, "upper_mark_eV": -0.8}, "Te 5p": {"electrons_per_atom": 1.7, "centre_eV": -4.38, "lower_mark_eV": -6.6, "upper_mark_eV": -0.8}, "O 2p": {"electrons_per_atom": 5.0, "centre_eV": -2.74, "lower_mark_eV": -6.8, "upper_mark_eV": -0.8}, "F 2p": {"electrons_per_atom": 5.6, "centre_eV": -3.76, "lower_mark_eV": -6.0, "upper_mark_eV": -2.0}}, "shares_within_0.3_eV_of_the_valence_band_top_percent": {"O 2p": 57, "Te 5p": 17, "Te 5s": 15, "F 2p": 9, "the rest": 2}, "shares_within_0.3_eV_of_the_conduction_band_bottom_percent": {"Te 5p": 70, "O 2p": 8, "F 2p": 4, "Te 5s": 1, "the rest": 17}, "shares_of_the_highest_filled_state_percent": {"O 2p": 60, "Te 5p": 16, "Te 5s": 14, "F 2p": 8, "the rest": 2}, "shares_of_the_lowest_empty_state_percent": {"Te 5p": 70, "O 2p": 7, "F 2p": 2, "Te 5s": 1, "the rest": 19}}, "ground_state": {"method": "r²SCAN+rVV10", "program": "our DFT code", "energy_above_hull_meV_per_atom": 0, "magnetic_order": "none"}, "run_times": {"this_property": ["Our DFT code, r²SCAN+rVV10 single point with density of states (14 atoms, 96 k-points, 972-point k-mesh for the density of states): 44 s on 16 vCPUs (Intel Xeon)."]}}